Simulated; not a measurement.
{"formula": "BiCu2GaSe4", "space_group": "I-42m", "property": "band gap", "method": {"name": "HSE06, without phonons or spin–orbit coupling, but for the values that name the coupling", "program": "dft", "known_error": "In our tests on 56 compounds of Tl, Pb or Bi, HSE06 without spin–orbit coupling missed the measured gap by 0.5 eV on average, and was usually too wide."}, "notes": ["The change that spin–orbit coupling makes to the gap is from HSE06 made self-consistent with it.", "The gap with the coupling is the one to compare with measurement.", "In our tests on 16 gaps under 4 eV, HSE06 with the coupling was 0.2 eV narrower than measured on average, and it can be 1 eV narrower in an ionic crystal.", "Coordinates of k are in the reciprocal axes of the conventional cell.", "The remaining notes are on the crystal's structure and ground state.", "The ground state's two gaps alone don't show whether spin–orbit coupling has inverted the bands."], "values": {"band_gap_eV": 0.82, "gap_type": "indirect", "valence_top_at": "zone-boundary point k = (0.5, 0, 0.5)", "conduction_bottom_at": "zone-boundary point k = (0, 0, 1)", "least_direct_gap_eV": 1.58, "least_direct_gap_at": "Γ", "band_gap_with_spin_orbit_eV": 0.44, "least_direct_gap_with_spin_orbit_eV": 1.06}, "structure": {"cell": {"a": 5.908, "c": 11.109}, "sites": [["Bi", "2a", 0, 0, 0], ["Cu", "4d", 0, 0.5, 0.25], ["Ga", "2b", 0, 0, 0.5], ["Se", "8i", 0.2191, 0.2191, 0.3574]], "relaxed_in": "r²SCAN+rVV10", "starting_structure": "a calculated one from the Alexandria database"}, "ground_state": {"method": "r²SCAN+rVV10", "program": "dft", "energy_above_hull_meV_per_atom": 89, "band_gap_eV": 0.43, "band_gap_with_spin_orbit_eV": 0.16, "magnetic_order": "none"}, "run_times": {"this_property": ["HSE06 single point with band energies (8 atoms, 75 k-points, bands at 6 k-points): 27 s on 16 vCPUs (AMD EPYC).", "HSE06 single point (8 atoms, 75 k-points): 20 s on 16 vCPUs (AMD EPYC).", "HSE06+SOC single point with band energies (8 atoms, 75 k-points, bands at 4 k-points): 2.1 min on 32 vCPUs (AMD EPYC).", "Together these used 80 vCPU-minutes."]}}